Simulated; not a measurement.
{"formula": "SrZrO3", "space_group": "Pnma", "property": "point defect", "of": {"defect": "Nb on Zr's site"}, "method": {"name": "HSE06 supercell at one k-point, with the atoms relaxed from where r²SCAN left them after a search in PBEsol, and corrected for its size, with r²SCAN's changes of energy in a larger supercell of 200 atoms", "program": "VASP 6.6.1, with our DFT code for the band gap and the permittivities, and pydefect 0.10.1 for the correction", "known_error": "Twenty donors' levels were 0.13 eV from measured ones on average, but the eight deeper than 0.1 eV were 0.3 off and the worst 1.2; those tests had no larger supercell and no relaxation in the hybrid."}, "notes": ["Charges from +1 to −3 were calculated, in a supercell of 80 atoms whose images lie 11.6 Å apart. There, at one mean-value k-point, away from Γ, VASP relaxed 26 defect structures with PBEsol, and then, with r²SCAN, the best at each charge that the defect held. A relaxation stops, often at its first step in the second functional, once it is predicted to gain under 4 meV more in the first or 8 meV in the second, and that gain is counted. One that runs out of steps may have up to 50 meV left. The size correction (after Kumagai and Oba) uses a static permittivity of 33 to 38 by axis.", "Each charge's spin was chosen at a k-point that splits degenerate levels, and in PBEsol unless another came close there, so a higher one may be the true one. Only the nearest neighbours are listed, so longer bonds may be left out.", "The remaining notes are on the crystal's structure and ground state.", "The gap in r²SCAN is typically 20 to 30% too narrow, by our tests."], "caution": "Some of these results are doubtful; see the notes after them.", "values": {"host_band_gap_eV": 5.31, "stable_charges": [1, 0, -1, -2], "transition_levels": [{"charges": "+1/0", "above_valence_band_eV": 4.22, "below_conduction_band_eV": 1.09}, {"charges": "0/-1", "above_valence_band_eV": 4.68, "below_conduction_band_eV": 0.63}, {"charges": "-1/-2", "above_valence_band_eV": 5.14, "below_conduction_band_eV": 0.17}], "capture_of_a_carrier": {"charge_before": 0, "captures": "hole", "zero_phonon_line_eV": 4.22, "relaxation_energy_eV": 1.0, "mean_phonon_energy_meV": 85, "huang_rhys_factor": 11.8, "classical_barrier_to_nonradiative_capture_eV": 2.59, "emission_peak_if_radiative_eV": 3.22, "emission_width_at_300_K_eV": 0.71}}, "structure": {"cell": {"a": 5.839, "b": 8.209, "c": 5.794}, "sites": [["Sr", "4c", 0.0303, 0.25, 0.4933], ["Zr", "4a", 0, 0, 0], ["O", "4c", 0.4814, 0.25, 0.5744], ["O", "8d", 0.2147, 0.5393, 0.7145]], "relaxed_in": "r²SCAN", "starting_structure": "a measured one from the Crystallography Open Database"}, "ground_state": {"method": "r²SCAN", "program": "our DFT code", "energy_above_hull_meV_per_atom": 0, "magnetic_order": "none"}, "notes_on_the_results": {"notes": ["VASP then relaxed the perfect cell and six of the defect's structures in HSE06, on the same lattice. The perfect cell's atoms moved by up to 0.01 Å, which gained 0.02 eV, and the defect's structures were given the same moves beforehand. The valence-band top is the perfect cell's highest level, moved by r²SCAN's step from its k-point to the true top, and the gap of 5.3 eV is HSE06's by our DFT code.", "With r²SCAN, VASP also relaxed the states that are stable or nearly so in a larger supercell, of 200 atoms whose images lie 15.4 Å apart, and corrected them likewise. That changed their energies by −0.01 eV at +1, 0.00 eV at 0, +0.02 eV at −1 and −0.06 eV at −2. HSE06 wasn't run in that cell, and its energies at those charges are given the same changes.", "As the Fermi level rises through the gap, the defect's charge goes from +1 to 0, then −1, then −2. (+1/0) lies 4.22 eV above the valence-band top and 1.09 eV below the conduction-band bottom. (0/−1) lies 4.68 eV above the valence-band top and 0.63 eV below the conduction-band bottom. (−1/−2) lies 5.14 eV above the valence-band top and 0.17 eV below the conduction-band bottom.", "Counting from the valence-band top, the study from r²SCAN's energies, in the same gap, has (+1/0) at 4.35 eV; (0/−1) at 4.70 eV; (−1/−2) at 5.06 eV.", "At a charge of +1, it has 6 O at 2.01 Å, where Zr had 6 O at 2.10 Å. At a charge of 0, with one unpaired electron and 89% of the atoms' spin on one Nb, it has 6 O at 2.06 to 2.09 Å, where Zr had 6 O at 2.10 Å. At a charge of −1, with two unpaired electrons and 87% of the atoms' spin on one Nb, it has 6 O at 2.12 to 2.16 Å, where Zr had 6 O at 2.10 Å. At a charge of −2, with three unpaired electrons and 80% of the atoms' spin on one Nb, it has 6 O at 2.18 Å, where Zr had 6 O at 2.10 Å.", "The defect's own relaxation in HSE06 gained 0.01 eV at +1, 0.01 eV at 0, 0.02 eV at −1, 0.07 eV at −2 and 0.06 eV at −3.", "At a charge of 0 the defect can capture a hole from the valence-band top, which frees 4.22 eV. The atoms then move, by 1.6 amu^½ Å in mass-weighted distance, and give 1.00 eV to phonons, so the emission peaks at 3.22 eV. Of that relaxation, 0.41 eV is the correction for the cell's size, mostly for the ions' polarisation beyond it. The motion and its forces are only those within the cell. By the forces that set off that motion, the phonons' mean energy is 85 meV, and so the Huang–Rhys factor is 12. That makes the band 0.69 eV wide at half its height in the cold, and 0.71 eV at 300 K. The two states' parabolas cross 2.6 eV up, which is the classical barrier to capture without light. Any error in HSE06's gap passes into these energies. Stiff modes rule the phonons' mean energy, so the Huang–Rhys factor is a lower bound. This isn't the light of a transition within Nb's own d or f shells, which wasn't calculated. In our one test, HSE06 put the emission of C in GaN 0.6 eV too low.", "Where Nb has a partly filled d or f shell, its levels are less sure, since its starting structures and spins come from semilocal functionals, and a hybrid too can misplace such a shell. That near the conduction-band bottom, and at so high a charge, (−1/−2) may not lie in the gap at all, given the error of the correction for the cell's size.", "HSE06 often makes so wide a gap too narrow, by a few tenths of an eV or, in the widest, by over 2 eV, so levels may lie further from one edge or both than is given, and one just inside the true gap may be missed."]}, "run_times": {"this_property": ["Our DFT code, r²SCAN single point (20 atoms, 36 k-points): 6 s on 4 vCPUs (Intel Xeon 6975P-C).", "Our DFT code, HSE06 single point with band energies (20 atoms, 24 k-points, bands at 7 k-points): 3.4 min on 16 vCPUs (Intel Xeon).", "Our DFT code, r²SCAN single point with band energies (20 atoms, 64 k-points, bands at 4 k-points): 8 s on 4 vCPUs (AMD EPYC 9R45).", "Our DFT code, r²SCAN DFPT Γ-point phonons, permittivity and Born charges with their ground state (20 atoms, 36 k-points, further k-points of its own for the field's response): 36 s on 16 vCPUs (Intel Xeon).", "pydefect, finite-size charge corrections, 39 runs: 2 to 3 s each on 4 vCPUs, summing to 88 s.", "Its runs, timed or not, include those on the perfect crystal, and the semilocal search for the defect's structures."]}}